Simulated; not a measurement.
{"formula": "KSrPO4", "space_group": "Pnma", "property": "electronic permittivity and Born charges", "method": {"name": "HSE06 perturbation theory, with the ions held, on the structure from r²SCAN", "program": "dft", "known_error": "In our tests of HSE06 on 19 crystals without moments, the electronic permittivity was typically 2% from the measured one, and at worst 35% too low."}, "notes": ["The indices and the reflectance, at normal incidence, hold well below the gap and above the vibrations, and the polarisability is by Clausius and Mossotti's relation. A single permittivity is a mean over directions, and the single index and the reflectance follow from the mean electronic permittivity. The principal indices are listed lowest first, and the birefringence is their spread.", "Tensors have x along a and y in the plane of a and b, and a Born tensor is that of the atom at its site's listed position, with a row for each direction of the field. An element's sites are numbered in the structure's order.", "The remaining notes are on the crystal's structure and ground state.", "The gap in r²SCAN is typically 20 to 30% too narrow, by our tests."], "caution": "Some of these results are doubtful; see the notes after them.", "structure": {"cell": {"a": 7.347, "b": 5.549, "c": 9.631}, "sites": [["K", "4c", 0.1571, 0.25, 0.085], ["Sr", "4c", 0.4964, 0.25, 0.8035], ["P", "4c", 0.2279, 0.25, 0.4173], ["O", "4c", 0.0184, 0.25, 0.4237], ["O", "4c", 0.3059, 0.25, 0.5671], ["O", "8d", 0.207, 0.5215, 0.8402]], "relaxed_in": "r²SCAN", "starting_structure": "a measured one from the Crystallography Open Database"}, "values": {"electronic_permittivity": 2.63, "refractive_index": 1.62, "principal_refractive_indices": [1.621, 1.621, 1.623], "birefringence": 0.002, "reflectance_below_the_gap": 0.056, "electronic_polarisability_Å3_per_formula_unit": 8.25, "electronic_permittivity_tensor": [[2.63, 0, 0], [0, 2.63, 0], [0, 0, 2.63]], "born_charges_e": [{"site": "K", "mean": 1.2, "tensor": [[1.25, 0, -0.01], [0, 1.18, 0], [0.02, 0, 1.16]]}, {"site": "Sr", "mean": 2.56, "tensor": [[2.54, 0, 0.01], [0, 2.51, 0], [-0.04, 0, 2.62]]}, {"site": "P", "mean": 3.22, "tensor": [[3.05, 0, -0.04], [0, 3.35, 0], [-0.08, 0, 3.26]]}, {"site": "O1", "mean": -1.68, "tensor": [[-2.21, 0, 0.1], [0, -1.39, 0], [0.11, 0, -1.45]]}, {"site": "O2", "mean": -1.76, "tensor": [[-1.57, 0, -0.36], [0, -1.3, 0], [-0.33, 0, -2.4]]}, {"site": "O3", "mean": -1.77, "tensor": [[-1.53, -0.25, -0.23], [-0.28, -2.18, -0.54], [-0.21, -0.54, -1.6]]}]}, "ground_state": {"method": "r²SCAN", "program": "dft", "energy_above_hull_meV_per_atom": 0, "magnetic_order": "none"}, "notes_on_the_results": {"notes": ["The structure's stability wasn't tested in HSE06. In r²SCAN a vibration at Γ is imaginary, at 45i cm⁻¹."]}, "run_times": {"this_property": ["HSE06 single point (28 atoms, 8 k-points): 17 s on 16 vCPUs (AMD EPYC).", "HSE06 DFPT permittivity and Born charges with their ground state (28 atoms, 8 k-points, further k-points of its own for the field's response): 81 s on 16 vCPUs (AMD EPYC).", "Together these used 26 vCPU-minutes."]}}